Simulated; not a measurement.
{"formula": "Ni2SbTe2", "space_group": "P6_3/mmc", "property": "Bader charges", "method": {"name": "r²SCAN+rVV10, with Bader's analysis of the density", "program": "our DFT code", "known_error": "In our tests on over 100 crystals, our DFT code's and VASP's mean charges of an element differed by 0.01 e in the median, and by about 0.3 e at most, in perchlorates, where our DFT code's match a calculation with all the electrons."}, "notes": ["A Bader charge is not an oxidation state: in a salt it's usually smaller, and in an alloy it also counts how the atoms share the space.", "Our own script averages the atoms' charges, and gives any maximum of the density on a bond between two like atoms of a non-metal or metalloid to those atoms.", "Electrons between the atoms, as in an electride, count as an atom's unless the density has a maximum there.", "The values leave out spin–orbit coupling."], "values": {"mean_charges_e": {"Ni": -0.09, "Sb": 0.36, "Te": -0.09}, "mean_basin_volumes_Å3": {"Ni": 12.7, "Sb": 20.3, "Te": 29.2}}, "structure": {"cell": {"a": 3.89, "c": 15.898}, "sites": [["Ni", "4e", 0, 0, 0.1675], ["Sb", "2c", "1/3", "2/3", 0.25], ["Te", "4f", "1/3", "2/3", 0.5914]], "relaxed_in": "r²SCAN+rVV10", "starting_structure": "a measured one from the Crystallography Open Database"}, "ground_state": {"method": "r²SCAN+rVV10", "program": "our DFT code", "energy_above_hull_meV_per_atom": 0, "magnetic_order": "none"}, "run_times": {"this_property": ["Our DFT code, r²SCAN+rVV10 single point with Bader charges (10 atoms, 676 k-points): 34 s on 4 vCPUs (AMD EPYC)."]}}